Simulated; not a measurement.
{"formula": "HgZn2Se3", "space_group": "Cc", "property": "Seebeck coefficient against doping and temperature", "of": {"carriers": "electrons"}, "method": {"name": "Boltzmann equation at a constant relaxation time, on HSE06's bands with spin–orbit coupling, as our own script fitted them to its levels and r²SCAN's", "program": "The DFT code and BoltzTraP2 26.3.1", "known_error": "In our tests on 16 doped crystals with gaps under 1 eV in r²SCAN, it missed 66 measured coefficients by 20 μV/K in the median, and nine in ten by under 70."}, "notes": ["BoltzTraP2 interpolated the bands from 255 k-points that symmetry leaves distinct, and misses further points near the edges by about 1 meV.", "Each mass is that of one parabolic band with as many electrons and the same conductivity or Seebeck coefficient.", "The values without an axis are for grains of all orientations side by side. In so low a symmetry the axes are the conductivity's principal ones, which are found anew at each doping and temperature.", "While one sign of carrier conducts, the coefficient depends on how the relaxation time changes with energy, and not on its length. The second set of values has scattering in proportion to the density of states, which in doped crystals missed measurements by more, nearly always falling short, and sometimes had the wrong sign.", "The highest power factor is sought among the dopings of 10¹⁷ to 10²¹ per cm³ that give the coefficient the carriers' own sign, and leave the Fermi level within 0.5 eV of the gap.", "Doping only moves the Fermi level in the static crystal's bands, which is crude at 10²¹ per cm³. Phonon drag and polarons are left out, and whether the crystal can be so doped or so heated isn't calculated.", "The remaining notes are on the crystal's structure and ground state.", "Without spin–orbit coupling, a narrow gap in r²SCAN+rVV10 of a compound of Sb, Te, Hg or Tl can be too wide as well as too narrow.", "With spin–orbit coupling a gap in r²SCAN+rVV10 is usually too narrow, so it needn't be nearer the real one than the gap without."], "caution": "Some of these results are doubtful; see the notes after them.", "values": {"net_doping_per_cm3": [1e+18, 1e+19, 1e+20, 1e+21], "seebeck_coefficient_microvolt_per_K": {"300 K": [-209, -69, null, null], "600 K": [-298, -127, null, null], "900 K": [-354, -173, null, null]}, "seebeck_coefficient_with_scattering_by_density_of_states_microvolt_per_K": {"300 K": [-159, -37, null, null], "600 K": [-240, -78, null, null], "900 K": [-292, -114, null, null]}, "seebeck_coefficient_by_axis_microvolt_per_K": {"best conducting": {"300 K": [-208, -69, null, null], "600 K": [-298, -127, null, null], "900 K": [-355, -173, null, null]}, "second": {"300 K": [-209, -69, null, null], "600 K": [-298, -127, null, null], "900 K": [-355, -173, null, null]}, "third": {"300 K": [-209, -69, null, null], "600 K": [-298, -127, null, null], "900 K": [-354, -173, null, null]}}, "conductivity_over_relaxation_time_1e18_per_ohm_m_s": {"300 K": [0.25, 2.2, null, null], "600 K": [0.23, 2.1, null, null], "900 K": [0.21, 2.0, null, null]}, "conductivity_over_relaxation_time_by_axis_1e18_per_ohm_m_s": {"best conducting": {"300 K": [0.26, 2.3, null, null], "600 K": [0.24, 2.2, null, null], "900 K": [0.22, 2.1, null, null]}, "second": {"300 K": [0.25, 2.2, null, null], "600 K": [0.23, 2.1, null, null], "900 K": [0.21, 2.0, null, null]}, "third": {"300 K": [0.24, 2.1, null, null], "600 K": [0.22, 2.0, null, null], "900 K": [0.21, 1.9, null, null]}}, "undoped_seebeck_coefficient_microvolt_per_K": {"900 K": -530}, "undoped_seebeck_coefficient_with_scattering_by_density_of_states_microvolt_per_K": {"900 K": -731}, "undoped_seebeck_coefficient_by_axis_microvolt_per_K": {"best conducting": {"900 K": -524}, "second": {"900 K": -556}, "third": {"900 K": -511}}, "undoped_conductivity_over_relaxation_time_1e18_per_ohm_m_s": {"900 K": 0.0013}, "undoped_conductivity_over_relaxation_time_by_axis_1e18_per_ohm_m_s": {"best conducting": {"900 K": 0.0014}, "second": {"900 K": 0.0013}, "third": {"900 K": 0.0013}}, "undoped_carriers_of_each_sign_per_cm3": {"900 K": 5300000000000000.0}, "fermi_level_above_the_conduction_band_bottom_eV": {"300 K": [0.01, 0.15, null, null], "600 K": [-0.04, 0.13, null, null], "900 K": [-0.12, 0.1, null, null]}, "conductivity_mass_in_electron_masses": {"300 K": [0.11, 0.13, null, null], "600 K": [0.12, 0.13, null, null], "900 K": [0.13, 0.14, null, null]}, "seebeck_mass_in_electron_masses": {"300 K": [0.1, 0.11, null, null], "600 K": [0.11, 0.11, null, null], "900 K": [0.11, 0.12, null, null]}, "highest_power_factor_over_relaxation_time_1e10_W_per_m_K2_s": {"300 K": 1.3, "600 K": 3.4, "900 K": 6.2}, "doping_at_that_power_factor_per_cm3": {"300 K": 3e+18, "600 K": 9e+18, "900 K": 2e+19}, "seebeck_coefficient_at_that_power_factor_microvolt_per_K": {"300 K": -135, "600 K": -134, "900 K": -136}, "gap_of_these_bands_eV": 1.32}, "structure": {"cell": {"a": 7.094, "b": 12.335, "c": 7.073, "beta": 109.09}, "sites": [["Hg", "4a", 0, 0.0873, 0], ["Zn", "4a", 0.0025, 0.417, 0.0037], ["Zn", "4a", 0.0034, 0.2545, 0.5056], ["Se", "4a", 0.1055, 0.4184, 0.3698], ["Se", "4a", 0.1379, 0.2629, 0.8726], ["Se", "4a", 0.1405, 0.0947, 0.3961]], "relaxed_in": "r²SCAN+rVV10", "starting_structure": "a calculated one from the Alexandria database"}, "ground_state": {"method": "r²SCAN+rVV10", "program": "dft", "energy_above_hull_meV_per_atom": 15, "magnetic_order": "none"}, "notes_on_the_results": {"notes": ["The bands are r²SCAN's, corrected by a fit to HSE06's own levels at 38 k-points. Near the edges the fit misses a point that is left out of it by about 5 meV, on average.", "The bands have a gap of 1.32 eV, against a gap of 0.80 eV in r²SCAN with spin–orbit coupling.", "Within 0.3 eV of their bottom, the conduction bands have minima at Γ (one valley).", "The undoped values hang on the gap, and the coefficient above all on the assumption that electrons and holes have the same relaxation time. At 900 K they hold only for a perfect crystal, since a real one's defects can outnumber so few carriers. At 300 and 600 K the gap is too wide for the sums to give them.", "A null Seebeck coefficient at one doping is where the Fermi level would lie over 0.5 eV beyond the gap, which wasn't calculated."]}, "run_times": {"this_property": ["r²SCAN single point, 2 runs (12 atoms): 14 s (36 k-points) and 34 s (135 k-points) on 4 vCPUs (AMD EPYC).", "r²SCAN single point with band energies (12 atoms, 100 k-points, bands at 150 k-points): 22 s on 16 vCPUs (AMD EPYC).", "r²SCAN single point with band energies (12 atoms, 100 k-points, bands at 5 k-points): 26 s on 4 vCPUs (AMD EPYC).", "r²SCAN+SOC single point with band energies, 7 runs (12 atoms, 4×4×4 k-mesh): from 29 s (bands at 8 k-points) to 63 s (bands at 59 k-points) on 16 vCPUs (AMD EPYC), summing to 5.5 min.", "Gaussian-process model of a hybrid's correction to the bands, 3 runs: 2 s each on 4 vCPUs (AMD EPYC), summing to 6 s.", "HSE06+SOC single point with band energies, 4 runs (12 atoms, 18 k-points, light settings): from 97 s (bands at 6 k-points) to 2.1 min (bands at 9 k-points) on 32 vCPUs (AMD EPYC), summing to 7.3 min.", "BoltzTraP2, band interpolation and Boltzmann transport (12 atoms, 12 bands, 255 irreducible k-points): 16 s on 4 vCPUs (AMD EPYC).", "BoltzTraP2, band interpolation and search for valleys (12 atoms, 12 bands, 255 irreducible k-points): 12 s on 4 vCPUs (AMD EPYC).", "Together these used 5.6 vCPU-hours."]}}